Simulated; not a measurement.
{"formula": "Ca2MgSi2O7", "space_group": "P-42_1m", "property": "the electronic and static permittivities, Born charges and optical vibrations at Γ", "method": {"name": "the dielectric response, starting from the crystal as relaxed in RPBE", "program": "our DFT code", "run_in": "RPBE", "as_run": ["Our DFT code calculated the response to a field and the vibrations at Γ by perturbation theory in RPBE, for the relaxed crystal."], "by_quantity": ["birefringence: RPBE, of the electrons alone, at long wavelengths; in size", "refractive index: RPBE, of the electrons alone, at long wavelengths"], "in_general": "Perturbation theory gives the electronic permittivity and, except in most magnets, the Born charges. Where it can't take the ground state's functional, another stands in. Harmonic vibrations give the ions' part. Against measurements, r²SCAN's electronic permittivity was typically 5% off (HSE06's 2%), at worst 31% high or 66% low, and the top frequency 3%. Across 120 crystals, r²SCAN's static permittivity was typically 4% off below 20, and 21% above. Our DFT code gives the electrons' response and force constants. A repeat uses VASP. Our own scripts take slopes where runs give only forces or Berry phases, impose symmetry and sum rules, find the modes, and apply Gonze and Lee's formulas."}, "notes": ["Our DFT code calculated the response to a field and the vibrations at Γ by perturbation theory in RPBE, for the relaxed crystal."], "caution": "Some of these results are doubtful; see the notes after them.", "structure": {"cell": {"a": 7.99, "c": 5.132}, "sites": [["Ca", "4e", 0.1734, 0.6734, 0.5017], ["Mg", "2a", 0, 0, 0], ["Si", "4e", 0.3593, 0.8593, 0.0705], ["O", "2c", 0, 0.5, 0.815], ["O", "4e", 0.3553, 0.8553, 0.7549], ["O", "8f", 0.0819, 0.1857, 0.7819]], "relaxed_in": "RPBE", "starting_structure": "a calculated one from the Materials Project"}, "values": {"electronic_permittivity": 2.84, "static_permittivity": 13.6, "refractive_index": 1.685, "birefringence": 0.014, "lowest_optical_vibration_at_Γ_in_cm⁻¹": -15, "highest_vibration_at_Γ_without_the_longitudinal_shift_in_cm⁻¹": 955, "highest_vibration_at_Γ_with_the_longitudinal_shift_in_cm⁻¹": 1036}, "notes_on_the_results": {"notes": ["Electronic permittivity ε∞, with the ions held: 2.82 in the plane of a and b and 2.87 along c, with a mean of 2.84. Well below the gap and above the vibrations, the mean gives a refractive index of 1.685, and the birefringence is 0.014, with the higher index for a field along c.", "Born charges in e, as means over directions: Ca +2.44 (principal values +2.09, +2.45 and +2.78), Mg +1.97 (principal values +1.61, +2.14 and +2.14), Si +2.77, O1 −1.89 (principal values −2.89, −1.50 and −1.29), O2 −1.75 (principal values −2.30, −1.57 and −1.37), O3 −1.75 (principal values −2.05, −1.68 and −1.51).", "Static permittivity, with the ions free and the cell held: 16.2 in the plane of a and b and 8.42 along c, with a mean of 13.6. Of the 10.8 that the ions add to the mean, 5.83 comes from the vibration at 105 cm⁻¹ (kinetic energy 46% O and 45% Ca) and 0.97 from that at 55 cm⁻¹ (52% O and 34% Ca). No mean frequency of the polar vibrations is given, since the lowest vibration came out imaginary.", "Optical vibrations at Γ, without the longitudinal shift, run from 15i to 955 cm⁻¹, and number 69. The lowest one's kinetic energy is 52% Ca and 44% O, and the highest one's 52% O and 48% Si. With the field that a long polar wave brings, the highest frequency in any direction is 1036 cm⁻¹.", "The lowest frequency is too near zero to tell whether the crystal would distort, since for such a vibration a real one under 26 cm⁻¹ can't be told from an imaginary one.", "By site, the lowest vibration's kinetic energy is 52% Ca, 24% O3 and 20% O2."], "on_the_method": {"caveats": ["No mean frequency of the polar vibrations is given, since the lowest vibration came out imaginary.", "The lowest frequency is too near zero to tell whether the crystal would distort, since for such a vibration a real one under 26 cm⁻¹ can't be told from an imaginary one."]}}, "run_times": {"this_calculation": ["Our DFT code, RPBE DFPT Γ-point phonons, permittivity and Born charges with their ground state (24 atoms, 24 k-points, 96-point k-mesh for the field's response in a reduced basis): 4.3 min on 16 vCPUs (AMD EPYC)."]}}